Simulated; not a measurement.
{"material": "IrGa on β-Ga₂O₃(100)", "family": "contacts to zinc oxide and gallium oxide", "design": {"semiconductor": "beta-Ga2O3", "face": "(100)", "contact": "IrGa"}, "name": "IrGa on β-Ga₂O₃(100)", "semiconductor": "beta-Ga2O3", "semiconductor_face": "(100)", "contact": "IrGa", "contact_structure": "relaxed from COD 1523837", "contact_space_group": "Pm-3m", "spin": "none, so any magnetic order is left out", "terminating_element": null, "segregated_element": null, "method": "Periodic cells of alternating semiconductor and contact, each with two interfaces and its own orientation of the contact, which takes the strain. The learned potential PET-MAD chose each cell's endings and arrangement. The DFT code then relaxed all but the semiconductor's middle in r²SCAN (PAW, 480 eV). A barrier joins r²SCAN's Fermi level to the bulk's HSE06 band edges through the electrostatic potential in that middle. It and the interface energy are means of the cell's two interfaces. The interface energy is against the bulk semiconductor and the strained contact, whose strain energy is the learned potential's, at the chemical potentials given, which are in the middle of any range that is left free, and against the pure element for any added atoms. That with no reservoir has each cell at the potentials that favour it least, of those that the two crystals allow. A relaxation has settled once its forces are under 0.12 eV/Å and the next step promises under 0.03 eV, or once they are under 0.35 eV/Å and two steps have gained under 0.03 eV.", "check_against_measurements": {"summary": "This method failed its comparison with measurements on such contacts. Against published electron barriers of 28 contacts on ZnO and β-Ga₂O₃, it was 0.57 eV off (root mean square), and 0.28 eV too low on average. The difference between two contacts was 0.75 eV off, which is worse than the 0.25 eV of predicting none, as it makes barriers vary with the metal far more than measured ones do. Compounds and interface energies are unchecked. That comparison came before the search was made to favour stoichiometric faces, and a rerun of most of its cases was still worse than predicting none. The calculated gaps of ZnO and β-Ga₂O₃ are only 2.50 and 4.19 eV, against a measured 3.35 (as quoted in Allen's thesis, University of Canterbury, 2008) and 4.88 (as quoted by Mock et al., Physical Review B 96, 245205, 2017), so hole barriers are probably too low. So these values are this method's, and aren't known to be a real contact's.", "properties": {}}, "notes": ["with one cell, the barrier is that of the arrangement found, and another search could give a different one", "every interface is clean and at 0 K; the search lets the outer 3 to 4 Å of each crystal mix, which for a reactive metal can take up most or all of the contact, as that may be only 11 Å thick", "the search is short and can miss the lowest arrangement, and the barriers have no image lowering or band bending", "the k-mesh is shifted to leave out the zone's centre, so states at a band's very edge aren't sampled; a negative barrier means that the Fermi level lies in the band, and its size is rough", "in choosing the cells, any more or less O than a stoichiometric face has was priced at whichever end of the semiconductor's range of chemical potentials favours it least"], "caution": "Some of these results are doubtful; see the notes after them.", "electron_barrier_eV": 0.69, "hole_barrier_eV": 3.5, "hse06_band_gap_eV": 4.19, "interface_energy_J_per_m2": 0.26, "interface_energy_with_no_reservoir_J_per_m2": 0.42, "values_are": "means over the cells", "cells_without_a_result": 0, "barrier_standard_error_eV": 0.43, "barrier_standard_error_is": "from the difference between a cell's two interfaces", "chemical_potentials_against_the_elements_eV": {"Ga": -0.43, "O": -3.19, "Ir": -0.43}, "cells": [{"contact_face": "(100)", "contact_strains_percent": [0.4, -4.0], "area_angstrom2": 35.3, "formula": "Ga47Ir16O44", "electron_barrier_eV": 0.69, "hole_barrier_eV": 3.5, "interface_energy_J_per_m2": 0.26, "rough_electron_barriers_at_the_semiconductors_upper_and_lower_faces_from_the_field_in_its_middle_eV": [1.12, 0.26], "k_mesh": [6, 4, 1], "largest_force_eV_per_angstrom": 0.068, "relaxation_settled": true, "thickest_mixed_layer_angstrom": 0.0, "contact_atoms": 35, "contact_atoms_over_3.6_angstrom_from_the_semiconductors": 26, "structure_from_the_learned_potential": {"lattice_angstrom": [[0.0, 5.808, 0.0], [-6.077, 0.0, 0.0], [-3.035, -0.061, 36.095]], "species": ["Ga", "Ga", "Ga", "Ga", "Ir", "Ir", "Ir", "Ir", "Ga", "Ga", "Ga", "Ga", "O", "O", "O", "O", "Ga", "Ga", "Ga", "Ga", "O", "O", "O", "O", "O", "O", "O", "O", "Ga", "Ga", "Ga", "Ga", "O", "O", "O", "O", "Ga", "Ga", "Ga", "Ga", "O", "O", "O", "O", "O", "O", "O", "O", "Ga", "Ga", "Ga", "Ga", "O", "O", "O", "O", "Ga", "Ga", "Ga", "Ga", "O", "O", "O", "O", "O", "O", "O", "O", "Ga", "Ga", "Ga", "Ga", "O", "O", "O", "O", "Ga", "Ga", "Ga", "O", "O", "O", "O", "Ga", "Ga", "Ga", "Ga", "Ir", "Ir", "Ir", "Ir", "Ga", "Ga", "Ga", "Ga", "Ir", "Ir", "Ir", "Ir", "Ga", "Ga", "Ga", "Ga", "Ir", "Ir", "Ir", "Ir"], "cartesian_positions_angstrom": [[-6.073, 2.947, -13.699], [-3.034, 2.947, -13.699], [-6.074, 0.042, -13.672], [-3.034, 0.042, -13.672], [-4.555, 1.482, -12.157], [-1.517, 1.482, -12.155], [-4.557, 4.409, -12.146], [-1.519, 4.41, -12.149], [-3.038, 2.942, -10.752], [-0.0, 2.942, -10.752], [-4.556, 0.045, -10.112], [-1.518, 0.044, -10.112], [-6.075, 0.066, -9.005], [-3.037, 0.066, -9.005], [-3.039, 2.924, -8.866], [-0.0, 2.924, -8.866], [-4.558, 2.944, -7.802], [-1.52, 2.944, -7.802], [0.0, 5.762, -7.063], [-3.038, 5.762, -7.063], [-1.518, 4.554, -6.97], [-4.556, 4.555, -6.97], [-1.518, 1.349, -6.886], [-4.557, 1.349, -6.886], [-3.038, 0.157, -5.068], [0.001, 0.157, -5.068], [-3.038, 2.77, -4.931], [0.0, 2.77, -4.931], [-1.519, 1.561, -4.864], [-4.557, 1.561, -4.864], [-3.038, 4.38, -4.054], [0.0, 4.38, -4.054], [-1.519, 4.423, -3.02], [-4.557, 4.423, -3.02], [-1.519, 1.426, -2.931], [-4.557, 1.426, -2.931], [0.0, 1.469, -1.897], [-3.038, 1.469, -1.897], [-1.519, 4.288, -1.087], [-4.557, 4.288, -1.087], [0.0, 3.079, -1.02], [-3.038, 3.079, -1.02], [0.0, 5.69, -0.913], [-3.038, 5.69, -0.913], [-1.519, 4.504, 0.913], [-4.557, 4.504, 0.913], [-1.519, 1.308, 1.02], [-4.557, 1.308, 1.02], [0.0, 0.099, 1.087], [-3.038, 0.099, 1.087], [-1.519, 2.918, 1.897], [-4.557, 2.918, 1.897], [0.0, 2.961, 2.931], [-3.038, 2.961, 2.931], [0.0, 5.772, 3.02], [-3.038, 5.772, 3.02], [-4.557, 0.006, 4.054], [-1.519, 0.006, 4.054], [0.0, 2.826, 4.864], [-3.038, 2.826, 4.864], [-4.557, 1.616, 4.931], [-1.519, 1.616, 4.931], [-4.558, 4.229, 5.037], [-1.519, 4.23, 5.048], [-6.068, 3.049, 6.877], [-3.046, 3.05, 6.876], [-3.042, 5.625, 6.988], [-6.074, 5.626, 6.989], [-4.559, 4.434, 7.029], [-1.52, 4.432, 7.052], [-2.973, 1.446, 7.84], [-0.062, 1.446, 7.842], [-4.556, 1.461, 8.85], [-1.518, 1.516, 8.872], [-4.558, 4.312, 9.014], [-1.52, 4.356, 9.085], [-3.052, 4.331, 10.056], [-6.063, 4.333, 10.057], [-4.555, 1.435, 10.674], [-5.889, 0.042, 11.162], [-3.224, 0.038, 11.162], [-3.223, 2.826, 11.171], [-5.887, 2.829, 11.172], [-3.032, 5.788, 13.002], [0.003, 5.787, 13.002], [-3.033, 2.894, 13.009], [0.003, 2.896, 13.01], [-1.516, 4.344, 14.417], [-4.555, 1.436, 14.46], [-1.517, 1.437, 14.492], [-4.555, 4.342, 14.542], [-3.034, 2.884, 16.128], [-6.07, 2.885, 16.129], [-3.034, 5.793, 16.129], [-6.07, 5.793, 16.13], [-4.551, 1.434, 17.705], [-1.513, 1.434, 17.693], [-4.551, 4.338, 17.717], [-1.513, 4.338, 17.677], [-6.073, 2.887, 19.266], [-3.028, 2.887, 19.266], [-6.073, 5.789, 19.268], [-3.028, 5.789, 19.268], [-4.55, 1.432, 20.82], [-1.512, 1.432, 20.814], [-4.55, 4.34, 20.818], [-1.512, 4.34, 20.822]]}, "structure_relaxed_in_r2scan": {"lattice_angstrom": [[0.0, 5.808, 0.0], [-6.077, 0.0, 0.0], [-3.035, -0.054, 35.864]], "species": ["Ga", "Ga", "Ga", "Ga", "Ir", "Ir", "Ir", "Ir", "Ga", "Ga", "Ga", "Ga", "O", "O", "O", "O", "Ga", "Ga", "Ga", "Ga", "O", "O", "O", "O", "O", "O", "O", "O", "Ga", "Ga", "Ga", "Ga", "O", "O", "O", "O", "Ga", "Ga", "Ga", "Ga", "O", "O", "O", "O", "O", "O", "O", "O", "Ga", "Ga", "Ga", "Ga", "O", "O", "O", "O", "Ga", "Ga", "Ga", "Ga", "O", "O", "O", "O", "O", "O", "O", "O", "Ga", "Ga", "Ga", "Ga", "O", "O", "O", "O", "Ga", "Ga", "Ga", "O", "O", "O", "O", "Ga", "Ga", "Ga", "Ga", "Ir", "Ir", "Ir", "Ir", "Ga", "Ga", "Ga", "Ga", "Ir", "Ir", "Ir", "Ir", "Ga", "Ga", "Ga", "Ga", "Ir", "Ir", "Ir", "Ir"], "cartesian_positions_angstrom": [[-6.076, 2.946, -13.641], [-3.037, 2.946, -13.641], [-6.077, 0.04, -13.584], [-3.037, 0.04, -13.584], [-4.557, 1.502, -12.141], [-1.518, 1.501, -12.138], [-4.557, 4.39, -12.132], [-1.518, 4.389, -12.13], [-3.037, 2.942, -10.732], [0.0, 2.942, -10.732], [-4.557, 0.048, -10.125], [-1.519, 0.044, -10.124], [-6.075, 0.063, -8.998], [-3.038, 0.063, -8.998], [-3.038, 2.922, -8.849], [0.001, 2.922, -8.849], [-4.557, 2.947, -7.796], [-1.519, 2.947, -7.797], [0.0, 5.762, -7.067], [-3.038, 5.762, -7.067], [-1.519, 4.555, -6.954], [-4.557, 4.555, -6.953], [-1.519, 1.35, -6.871], [-4.557, 1.35, -6.871], [-3.038, 0.162, -5.05], [0.0, 0.162, -5.05], [-3.038, 2.77, -4.931], [0.0, 2.77, -4.931], [-1.519, 1.561, -4.864], [-4.557, 1.561, -4.864], [-3.038, 4.38, -4.054], [0.0, 4.38, -4.054], [-1.519, 4.423, -3.02], [-4.557, 4.423, -3.02], [-1.519, 1.426, -2.931], [-4.557, 1.426, -2.931], [0.0, 1.469, -1.897], [-3.038, 1.469, -1.897], [-1.519, 4.288, -1.087], [-4.557, 4.288, -1.087], [0.0, 3.079, -1.02], [-3.038, 3.079, -1.02], [0.0, 5.69, -0.913], [-3.038, 5.69, -0.913], [-1.519, 4.504, 0.913], [-4.557, 4.504, 0.913], [-1.519, 1.308, 1.02], [-4.557, 1.308, 1.02], [0.0, 0.099, 1.087], [-3.038, 0.099, 1.087], [-1.519, 2.918, 1.897], [-4.557, 2.918, 1.897], [0.0, 2.961, 2.931], [-3.038, 2.961, 2.931], [0.0, 5.772, 3.02], [-3.038, 5.772, 3.02], [-4.557, 0.006, 4.054], [-1.519, 0.006, 4.054], [0.0, 2.826, 4.864], [-3.038, 2.826, 4.864], [-4.557, 1.616, 4.931], [-1.519, 1.616, 4.931], [-4.557, 4.223, 5.029], [-1.518, 4.225, 5.039], [-6.069, 3.047, 6.877], [-3.047, 3.047, 6.877], [-3.042, 5.624, 6.993], [-6.073, 5.624, 6.993], [-4.557, 4.43, 7.041], [-1.519, 4.43, 7.063], [-2.977, 1.443, 7.856], [-0.061, 1.443, 7.857], [-4.557, 1.464, 8.863], [-1.519, 1.502, 8.882], [-4.556, 4.318, 9.022], [-1.518, 4.35, 9.091], [-3.052, 4.338, 10.072], [-6.06, 4.338, 10.072], [-4.556, 1.442, 10.693], [-5.889, 0.046, 11.175], [-3.222, 0.046, 11.175], [-3.221, 2.832, 11.184], [-5.89, 2.832, 11.184], [-3.029, 5.789, 13.013], [-0.004, 5.789, 13.014], [-3.029, 2.898, 13.02], [-0.004, 2.898, 13.02], [-1.516, 4.345, 14.414], [-4.555, 1.437, 14.439], [-1.516, 1.438, 14.498], [-4.554, 4.344, 14.542], [-3.037, 2.889, 16.077], [-6.071, 2.889, 16.077], [-3.037, 5.797, 16.079], [-6.071, 5.798, 16.079], [-4.554, 1.439, 17.587], [-1.516, 1.44, 17.601], [-4.554, 4.343, 17.625], [-1.516, 4.343, 17.567], [-6.073, 2.892, 19.157], [-3.034, 2.892, 19.157], [-6.073, 5.795, 19.157], [-3.034, 5.795, 19.157], [-4.553, 1.435, 20.648], [-1.515, 1.435, 20.649], [-4.553, 4.348, 20.66], [-1.515, 4.347, 20.645]]}}], "notes_on_the_results": {"notes": ["at electron barriers under 0.31 eV the Fermi level is inside r²SCAN's own conduction band, whose electrons may hold the barrier up", "the search could add or remove atoms at the chemical potentials given, as if from a reservoir, and the interface energy includes what that gained; had the two crystals been their only source, with pure elements left over, the same cells would give 0.42 J/m², or less if those elements reacted in turn", "the valence edge is the highest level on the k-mesh, without spin–orbit coupling, so the gap and the hole barrier may be a little over this method's converged values"]}, "run_times": ["structure search with the learned potential PET-MAD (107 atoms): 727 s on 16 vCPUs (AMD EPYC).", "r²SCAN relaxation (107 atoms): 88 s on 16 vCPUs (Intel Xeon).", "r²SCAN single point (107 atoms): 339 s on 16 vCPUs (AMD EPYC)."]}